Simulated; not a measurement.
{"formula": "SrCaZnP2", "space_group": "Cmc2_1", "property": "effective masses", "method": {"name": "r²SCAN without spin–orbit coupling or phonons, as the bare bands' conductivity masses, averaged over each edge's carriers at 300 K", "program": "The DFT code and BoltzTraP2 26.3.1", "known_error": "In our tests against HSE06 with spin–orbit coupling, r²SCAN's mean masses were 8% off for the electrons of 12 semiconductors and 13% off for the holes of nine, which were mostly too light."}, "notes": ["A carrier's mass is the harmonic mean over directions.", "The distance to the next band is the least at one k-point, among the states within 0.1 eV of the edge.", "Coordinates of k are in the reciprocal axes of the conventional cell.", "The remaining notes are on the crystal's structure and ground state.", "The gap in r²SCAN is typically 20 to 30% too narrow, by our tests."], "structure": {"cell": {"a": 4.147, "b": 16.181, "c": 6.949}, "sites": [["Sr", "4a", 0, 0.203, 0], ["Ca", "4a", 0, 0.028, 0.3146], ["Zn", "4a", 0, 0.4083, 0.1597], ["P", "4a", 0, 0.1625, 0.5717], ["P", "4a", 0, 0.4419, 0.5216]], "relaxed_in": "r²SCAN", "starting_structure": "a calculated one from the Open Quantum Materials Database"}, "values": {"electron_mass_mₑ": 0.36, "electron_masses_by_direction_mₑ": {"along a": 0.16, "along c": 0.74, "along b": 1.1}, "electron_density_of_states_mass_mₑ": 0.49, "effective_density_of_conduction_states_at_300_K_per_cm3": 8.7e+18, "conduction_bottom_at": "zone-boundary point k = (0, 1, 0)", "distance_to_the_next_conduction_band_eV": 1.13, "hole_mass_mₑ": 0.58, "hole_masses_by_direction_mₑ": {"along a": 0.34, "along b": 0.86, "along c": 0.93}, "hole_density_of_states_mass_mₑ": 0.64, "effective_density_of_valence_states_at_300_K_per_cm3": 1.3e+19, "valence_top_at": "Γ", "distance_to_the_next_valence_band_eV": 0.03}, "ground_state": {"method": "r²SCAN", "program": "dft", "energy_above_hull_meV_per_atom": 0, "magnetic_order": "none"}, "run_times": {"this_property": ["r²SCAN single point with band energies (10 atoms, 48 k-points, bands at 51 k-points): 25 s on 4 vCPUs (AMD EPYC).", "r²SCAN single point with band energies, 5 runs (10 atoms, 48 k-points): from 12 s (bands at 249 k-points) to 16 s (bands at 320 k-points) on 16 vCPUs (AMD EPYC), summing to 71 s.", "BoltzTraP2, band interpolation and Boltzmann transport (10 atoms, 5 bands, 644 irreducible k-points): 19 s on 4 vCPUs (AMD EPYC).", "Together these used 22 vCPU-minutes."]}}